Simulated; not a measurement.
{"formula": "TiRuSi", "space_group": "Pnma", "property": "Seebeck coefficient against doping and temperature", "of": {"carriers": "electrons"}, "method": {"name": "Boltzmann equation at a constant relaxation time, on HSE06's bands with spin–orbit coupling, as our own script fitted them to its levels and r²SCAN's", "program": "The DFT code and BoltzTraP2 26.3.1", "known_error": "In our tests on five undoped semimetals at 300 K, it had the wrong sign in two, and missed the measured coefficients by 8 to 79 μV/K, while it gave another, Fe₂VAl, a false gap of about 1 eV. In later tests with the DFT code on ScAs and WSi₂, whose bands overlap by over 1 eV, it had the right signs, and missed their small coefficients by up to 7 μV/K. Our only test on a doped crystal whose bands overlap by over 0.1 eV in r²SCAN was Cu₃SbSe₄, which is really a semiconductor, and there it missed measured coefficients by up to 370 μV/K."}, "notes": ["BoltzTraP2 interpolated the bands from 678 k-points that symmetry leaves distinct, and misses further points near the edges by about 4 meV.", "Each mass is that of one parabolic band with as many electrons and the same conductivity or Seebeck coefficient. Those are of the electrons alone, and count the undoped crystal's own among them.", "The values without an axis are for grains of all orientations side by side.", "While one sign of carrier conducts, the coefficient depends on how the relaxation time changes with energy, and not on its length. The second set of values has scattering in proportion to the density of states, which in doped crystals missed measurements by more, nearly always falling short, and sometimes had the wrong sign. Among undoped semimetals it had the measured sign in CoSi, NbP, NbAs, TaAs and ScAs, but on r²SCAN's bands not in Fe₂VAl.", "Doping only moves the Fermi level in the static crystal's bands, which is crude at 10²¹ per cm³. Phonon drag and polarons are left out, and whether the crystal can be so doped or so heated isn't calculated.", "The remaining notes are on the crystal's structure and ground state.", "The crystal lies 55 meV per atom above another structure of this formula, a measured one (COD 1523929) in space group Ima2.", "A real form can lie above another if it is made at high pressure or temperature. DFT can also misrank two forms, as r²SCAN puts rutile above anatase, and hcp Co above bcc."], "caution": "Some of these results are doubtful; see the notes after them.", "values": {"net_doping_per_cm3": [1e+18, 1e+19, 1e+20, 1e+21], "seebeck_coefficient_microvolt_per_K": {"300 K": [12, 10, -14, -78], "600 K": [3, 1, -19, -110], "900 K": [-8, -9, -23, -106]}, "seebeck_coefficient_with_scattering_by_density_of_states_microvolt_per_K": {"300 K": [76, 76, 68, -14], "600 K": [70, 70, 73, 25], "900 K": [59, 60, 63, 53]}, "seebeck_coefficient_by_axis_microvolt_per_K": {"a": {"300 K": [-82, -85, -104, -82], "600 K": [-102, -105, -127, -134], "900 K": [-100, -102, -118, -150]}, "b": {"300 K": [-29, -32, -54, -65], "600 K": [-13, -15, -40, -97], "900 K": [9, 8, -8, -89]}, "c": {"300 K": [60, 59, 51, -91], "600 K": [47, 47, 39, -97], "900 K": [20, 19, 12, -80]}}, "conductivity_over_relaxation_time_1e18_per_ohm_m_s": {"300 K": [12, 12, 12, 29], "600 K": [18, 18, 18, 30], "900 K": [24, 24, 24, 33]}, "conductivity_over_relaxation_time_by_axis_1e18_per_ohm_m_s": {"a": {"300 K": [5.8, 5.9, 7.4, 33], "600 K": [9.7, 9.8, 11, 32], "900 K": [15, 15, 16, 32]}, "b": {"300 K": [10, 10, 11, 33], "600 K": [15, 15, 16, 31], "900 K": [22, 22, 22, 30]}, "c": {"300 K": [20, 20, 17, 20], "600 K": [28, 28, 26, 28], "900 K": [35, 35, 34, 36]}}, "undoped_seebeck_coefficient_microvolt_per_K": {"300 K": 13, "600 K": 3, "900 K": -8}, "undoped_seebeck_coefficient_with_scattering_by_density_of_states_microvolt_per_K": {"300 K": 76, "600 K": 70, "900 K": 59}, "undoped_seebeck_coefficient_by_axis_microvolt_per_K": {"a": {"300 K": -82, "600 K": -102, "900 K": -100}, "b": {"300 K": -29, "600 K": -12, "900 K": 10}, "c": {"300 K": 60, "600 K": 47, "900 K": 20}}, "undoped_conductivity_over_relaxation_time_1e18_per_ohm_m_s": {"300 K": 12, "600 K": 18, "900 K": 24}, "undoped_conductivity_over_relaxation_time_by_axis_1e18_per_ohm_m_s": {"a": {"300 K": 5.8, "600 K": 9.7, "900 K": 15}, "b": {"300 K": 10, "600 K": 15, "900 K": 22}, "c": {"300 K": 20, "600 K": 28, "900 K": 35}}, "undoped_carriers_of_each_sign_per_cm3": {"300 K": 1.1e+20, "600 K": 1.9e+20, "900 K": 3.1e+20}, "fermi_level_above_the_conduction_band_bottom_eV": {"300 K": [0.03, 0.03, 0.05, 0.16], "600 K": [0.01, 0.01, 0.03, 0.14], "900 K": [-0.02, -0.02, 0.0, 0.11]}, "conductivity_mass_in_electron_masses": {"300 K": [1.0, 1.0, 1.0, 1.0], "600 K": [1.0, 1.0, 1.0, 1.1], "900 K": [1.1, 1.1, 1.1, 1.2]}, "seebeck_mass_in_electron_masses": {"300 K": [2.1, 2.1, 2.2, 3.1], "600 K": [2.7, 2.7, 2.7, 3.0], "900 K": [2.8, 2.8, 2.8, 2.9]}, "highest_power_factor_over_relaxation_time_1e10_W_per_m_K2_s": {"300 K": 17, "600 K": 36, "900 K": 36}, "doping_at_that_power_factor_per_cm3": {"300 K": 1e+21, "600 K": 1e+21, "900 K": 1e+21}, "seebeck_coefficient_at_that_power_factor_microvolt_per_K": {"300 K": -78, "600 K": -110, "900 K": -106}, "overlap_of_these_bands_eV": 0.16}, "structure": {"cell": {"a": 6.122, "b": 3.973, "c": 7.114}, "sites": [["Ti", "4c", 0.0086, 0.25, 0.1922], ["Ru", "4c", 0.163, 0.25, 0.5559], ["Si", "4c", 0.2775, 0.25, 0.8796]], "relaxed_in": "r²SCAN", "starting_structure": "a calculated one from the Materials Project"}, "ground_state": {"method": "r²SCAN", "program": "dft", "energy_above_hull_meV_per_atom": 55, "magnetic_order": "none"}, "notes_on_the_results": {"notes": ["The bands are r²SCAN's, corrected by a fit to HSE06's own levels at 66 k-points. Near the edges the fit misses a point that is left out of it by about 22 meV, on average.", "The bands have an overlap of 0.16 eV, against an overlap of 0.32 eV in r²SCAN with spin–orbit coupling. A narrow gap or an overlap can change much with the method, and these results with it.", "Within 0.3 eV of their bottom, the conduction bands have minima at the zone-boundary point k = (0, 0.5, 0) (one valley, shared by 2 bands) and at a point near k = (0.27, 0.04, 0) (2 valleys, 0.17 eV higher). Here k is in the reciprocal axes of the conventional cell. Near the conduction band's bottom the fit misses one of HSE06's own levels by 39 meV, so a valley there may be only the fit's, and the electrons' masses and coefficients may be well off. Valleys with a barrier of under 15 meV between them count as one.", "If the real crystal has a gap, even HSE06 may leave it too narrow or closed, since the structure was relaxed without one, which can move the bonds that set it.", "The undoped crystal's own electrons and holes change the coefficient by 10 μV/K or more up to 10²⁰ per cm³ at 300 K, up to 10²¹ at 600 K and up to 10²¹ at 900 K, and the second set's often at heavier doping and lower temperature too. Those values, of which some even have their sign reversed, hang on the overlap, and on giving electrons and holes the same relaxation time.", "The undoped values hang on the overlap, and the coefficient above all on the assumption that electrons and holes have the same relaxation time. At 900 K the two sets disagree even in its sign, so the bands alone don't settle it.", "The highest power factor is sought among the dopings of 10¹⁷ to 10²¹ per cm³ that give the coefficient the carriers' own sign, and leave the Fermi level within 0.5 eV of the overlap. At 300, 600 and 900 K it is still rising at one of those limits. At 300 K its coefficient is under 100 μV/K in size, so the carriers' own conduction of heat would leave a poor thermoelectric."]}, "run_times": {"this_property": ["r²SCAN+SOC single point with band energies, 15 runs (12 atoms, 320 k-points): from 19 s (bands at 8 k-points) to 39 s (bands at 86 k-points) on 16 vCPUs, summing to 7.9 min.", "Gaussian-process model of a hybrid's correction to the bands, 5 runs: 3 to 5 s each on 4 vCPUs (Intel Xeon), summing to 18 s.", "HSE06+SOC single point with band energies, 5 runs (12 atoms, 45 k-points, light settings): from 2.1 min to 2.9 min (both of those: bands at 12 k-points) on 16 vCPUs (AMD EPYC), summing to 12 min.", "BoltzTraP2, band interpolation and Boltzmann transport (12 atoms, 12 bands, 678 irreducible k-points): 24 s on 4 vCPUs (Intel Xeon).", "BoltzTraP2, band interpolation and search for valleys (12 atoms, 12 bands, 678 irreducible k-points): 19 s on 4 vCPUs (Intel Xeon).", "Together these used 5.4 vCPU-hours."]}}